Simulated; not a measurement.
{"formula": "K3AgCu2F9", "space_group": "P-3m1", "property": "band gap", "method": {"name": "HSE06, without phonons or spin–orbit coupling", "program": "dft", "known_error": "In our tests on 44 magnetic insulators of 3d metals, HSE06 missed the measured gap, mostly an edge of absorption, by 0.7 eV on average, and was usually too wide."}, "notes": ["Whether the gap is direct is judged in the zone of the magnetic cell, which is twice as large as the crystal's primitive cell and folds its bands.", "HSE06 can hold up moments and open a false gap in a compound of more than divalent copper that is really a metal.", "The remaining notes are on the crystal's structure and ground state.", "Without a U, r²SCAN can turn an insulating oxide or halide with moments into a metal.", "r²SCAN can give a metal moments that are too large, or that the real one lacks, and can choose the wrong order."], "caution": "The crystal's structure or ground state is in some doubt; see the notes after the results.", "values": {"band_gap_eV": 0.51, "gap_type": "indirect", "least_direct_gap_eV": 0.69, "sizes_of_the_largest_moments_within_atomic_spheres_μB": {"Cu": 0.89, "Ag": 0.43, "F": 0.11}}, "structure": {"cell": {"a": 5.793, "c": 7.222}, "sites": [["K", "1a", 0, 0, 0], ["K", "2d", "1/3", "2/3", 0.338], ["Ag", "1b", 0, 0, 0.5], ["Cu", "2d", "1/3", "2/3", 0.8476], ["F", "3e", 0.5, 0, 0], ["F", "6i", 0.1769, 0.8231, 0.691]], "relaxed_in": "r²SCAN", "starting_structure": "a calculated one from the Alexandria database"}, "ground_state": {"method": "r²SCAN", "program": "dft", "energy_above_hull_meV_per_atom": 14, "band_gap_eV": 0.0, "magnetic_order": "antiferromagnetic", "kind_of_order_is_decided_in_this_method": false}, "notes_on_the_results": {"notes": ["The structure was relaxed as a metal's, since r²SCAN leaves it no gap.", "The remaining notes are on the crystal's structure and ground state.", "The magnetic order is in doubt, since the runs that ranked the orders may have filled the orbitals differently.", "In its magnetic order, a distortion strains the crystal by up to 1.1% and shifts atoms by up to 0.08 Å, which is averaged out in the structure that is given."]}, "run_times": {"this_property": ["HSE06 single point with band energies, 3 runs (30 atoms, 48 k-points, spin-polarised): from 53 s to 2.3 min (both of those: bands at 6 k-points) on 32 vCPUs (AMD EPYC), summing to 4.1 min.", "PBEsol+U single point, 2 runs (30 atoms, 8 k-points, spin-polarised): 16 to 22 s each on 4 vCPUs (Intel Xeon).", "PBEsol+U search for the lowest filling of the orbitals (30 atoms, 8 k-points, spin-polarised, light settings): 1.9 min on 4 vCPUs (Intel Xeon).", "Together these used 2.3 vCPU-hours."]}}